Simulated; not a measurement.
{"formula": "YTaO4", "space_group": "C2/c", "property": "vacancy", "of": {"defect": "Ta vacancy", "charge": 0}, "method": {"name": "r²SCAN supercell, relaxed in a fixed cell", "program": "dft", "known_error": "In 25 pure metals the vacancy's energy was 0.3 eV from the measured one on average and up to 1.1 eV off, and five vacancies other than O's in compounds with a gap were 0.2 to 1.1 eV too low; no alloy or metallic compound was checked, and of magnetic compounds only two oxides, whose O vacancies were 0.3 and 0.9 eV too high."}, "notes": ["It is in a supercell of 72 atoms that repeats every 10.1 Å.", "In the compound the chemical potential of Ta is at most its element's, and wherever it is lower, the vacancy costs less by as much.", "Only the neutral defect was calculated, though in a crystal with a gap a charged one may cost less.", "The values leave out spin–orbit coupling.", "The remaining notes are on the crystal's structure and ground state.", "In a wide-gap oxide of Ti, V, Nb, Ta, Mo or W, the gap in r²SCAN is typically 0 to 15% below the measured edge of absorption, by our tests."], "caution": "Some of these results are doubtful; see the notes after them.", "values": {"formation_energy_with_its_atom_put_in_its_element_eV": 14.49, "the_same_with_no_atom_moved_eV": 19.15, "element_as": "bcc Ta (space group Im-3m)", "change_of_net_moment_muB": 1.0}, "structure": {"cell": {"a": 6.99, "b": 10.966, "c": 5.06, "beta": 130.65}, "sites": [["Y", "4e", 0, 0.1314, 0.25], ["Ta", "4e", 0, 0.6018, 0.25], ["O", "8f", 0.1575, 0.2903, 0.6607], ["O", "8f", 0.2426, 0.4686, 0.2118]], "relaxed_in": "r²SCAN", "starting_structure": "a calculated one from the Materials Project"}, "ground_state": {"method": "r²SCAN", "program": "dft", "energy_above_hull_meV_per_atom": 0, "magnetic_order": "none"}, "notes_on_the_results": {"notes": ["Relaxing moves the nearest atoms: 4 O by between 1.27 Å inwards and 0.25 Å outwards. That counts only the distance from the site, and the whole move is up to 1.94 Å. The distances that shorten by 0.4 Å or more, to under 3.6 Å, are 1 O–O from 2.87 to 1.31 Å, 1 O–O from 3.13 to 1.38 Å, 1 O–Y from 4.43 to 3.40 Å, 1 O–Y from 4.98 to 3.44 Å, 1 O–Y from 4.17 to 3.46 Å, 1 O–Ta from 5.10 to 3.28 Å and 2 more, which may include new bonds.", "The crystal's gap in r²SCAN is 4.65 eV, and the vacancy leaves 2.0 electrons in it, about 0.3 eV above the valence band, and 1.0 empty states in it, about 1.4 eV above the valence band.", "Many real oxides, nitrides and halides trap a hole on one or two anions beside a cation's vacancy, and a functional without exact exchange tends to spread it. So such a vacancy's empty levels may lie much deeper in the gap, and nothing here shows that it is a shallow acceptor.", "A learned potential (PET-OMat) gave DFT its first guess. It also pushed the atoms around this vacancy to look for other minima, and the lowest that it reached in that way led DFT to the form that counts. Such a search can miss a still lower one. Six further starting structures for DFT had a new bond or two between the vacancy's anions. Those gave no clearly lower form. Also relaxed: the same site from a starting structure with bonded anions, 0.82 eV higher (its largest move is O's 0.89 Å, its shortest new contact is O–O at 1.20 Å and its highest filled level lies about 0.6 eV above the valence band); the same site from a starting structure with bonded anions, 2.43 eV higher (its largest move is O's 1.91 Å and its shortest new contact is O–O at 1.25 Å); the same site from a starting structure with bonded anions, 2.57 eV higher (its largest move is O's 2.07 Å, its shortest new contact is O–O at 1.34 Å and its highest filled level lies about 0.3 eV above the valence band); the same site from a starting structure with bonded anions, 2.99 eV higher; the same site from a starting structure with bonded anions, 3.34 eV higher; the same site from the undistorted crystal, 3.50 eV higher; the same site from a starting structure with bonded anions, 5.26 eV higher."]}, "run_times": {"this_property": ["The learned potential PET-OMat, relaxations of a supercell with a vacancy (71 atoms, 1 defect position): 1.7 min on 16 vCPUs (AMD EPYC).", "r²SCAN relaxation in a fixed cell, 17 runs (9 k-points): from 34 s (71 atoms, 8 steps) to 1.9 min (71 atoms, spin-polarised, 11 steps) on 16 vCPUs (AMD EPYC), summing to 22 min.", "r²SCAN single point, 18 runs (71 atoms, spin-polarised): from 30 s to 98 s (both of those: 9 k-points) on 16 vCPUs, summing to 14 min.", "r²SCAN single point, 2 runs (12 atoms): 10 s (54 k-points) and 27 s (144 k-points) on 4 vCPUs (AMD EPYC).", "Together these used 10 vCPU-hours.", "Its runs, timed or not, include those on the perfect crystal, but not any shared ones behind its element's energy."]}}